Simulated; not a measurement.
{"formula": "C8H17B10NO", "space_group": "P2_1", "property": "band gap", "method": {"name": "HSE06, without phonons or spin–orbit coupling, but for the values that name the coupling", "program": "dft", "known_error": "In our tests on crystals of molecules or rare-gas atoms, HSE06's gap was 2 to 4.6 eV narrower than our G₀W₀'s and 3.8 narrower than one measured band gap, though 0.3 above one edge of absorption."}, "notes": ["Coordinates of k are in the reciprocal axes of the conventional cell."], "values": {"band_gap_eV": 5.37, "gap_type": "indirect, but nearly direct", "valence_top_at": "zone-boundary point k = (0, 0.5, 0)", "conduction_bottom_at": "zone-boundary point k = (0.5, 0, −0.5)", "least_direct_gap_eV": 5.39, "least_direct_gap_at": "zone-boundary point k = (0.5, 0, −0.5)", "band_gap_with_spin_orbit_eV": 5.37}, "structure": {"cell": {"a": 10.145, "b": 6.714, "c": 10.134, "beta": 105.16}, "sites": [["C", "2a", 0.0011, 0, 0.1188], ["C", "2a", 0.1099, 0.9465, 0.2527], ["C", "2a", 0.14, 0.4259, 0.8825], ["C", "2a", 0.234, 0.5563, 0.8509], ["C", "2a", 0.2947, 0.1692, 0.9151], ["C", "2a", 0.316, 0.7279, 0.3867], ["C", "2a", 0.3627, 0.4863, 0.8507], ["C", "2a", 0.394, 0.2879, 0.8833], ["H", "2a", 0.0037, 0.6625, 0.8834], ["H", "2a", 0.0544, 0.3246, 0.6185], ["H", "2a", 0.0431, 0.2381, 0.372], ["H", "2a", 0.0783, 0.0481, 0.9657], ["H", "2a", 0.1044, 0.5667, 0.233], ["H", "2a", 0.1529, 0.9885, 0.6397], ["H", "2a", 0.193, 0.5599, 0.5404], ["H", "2a", 0.2048, 0.7096, 0.8249], ["H", "2a", 0.2516, 0.2385, 0.2182], ["H", "2a", 0.2882, 0.8124, 0.1375], ["H", "2a", 0.3151, 0.0136, 0.9426], ["H", "2a", 0.3482, 0.2539, 0.5358], ["H", "2a", 0.381, 0.6005, 0.3854], ["H", "2a", 0.4358, 0.8227, 0.6283], ["H", "2a", 0.437, 0.5845, 0.8247], ["H", "2a", 0.4926, 0.2257, 0.8836], ["H", "2a", 0.4988, 0.9746, 0.3778], ["B", "2a", 0.062, 0.8571, 0.3918], ["B", "2a", 0.1214, 0.104, 0.3874], ["B", "2a", 0.1493, 0.7063, 0.3003], ["B", "2a", 0.1824, 0.9564, 0.5358], ["B", "2a", 0.2004, 0.7091, 0.481], ["B", "2a", 0.2467, 0.1059, 0.2941], ["B", "2a", 0.2641, 0.86, 0.2407], ["B", "2a", 0.2966, 0.1111, 0.4752], ["B", "2a", 0.3453, 0.8666, 0.5325], ["B", "2a", 0.3845, 0.9587, 0.3835], ["O", "2a", 0.0391, 0.9314, 0.0035], ["N", "2a", 0.1705, 0.2352, 0.9144]], "relaxed_in": "r²SCAN+rVV10", "starting_structure": "a measured one from the Crystallography Open Database"}, "ground_state": {"method": "r²SCAN+rVV10", "program": "dft", "energy_above_hull_meV_per_atom": 236, "band_gap_eV": 4.18, "magnetic_order": "none"}, "notes_on_the_results": {"notes": ["Spin–orbit coupling doesn't change the gap in r²SCAN on this structure, and so is taken not to change HSE06's."]}, "run_times": {"this_property": ["HSE06 single point with band energies (74 atoms, 12 k-points, bands at 6 k-points): 38 s on 32 vCPUs (Intel Xeon).", "r²SCAN single point, 2 runs (74 atoms): 17 s (18 k-points) and 41 s (54 k-points) on 16 vCPUs (Intel Xeon).", "r²SCAN single point with band energies, 2 runs (74 atoms, 18 k-points): 25 s (bands at 17 k-points) and 42 s (bands at 46 k-points) on 16 vCPUs (Intel Xeon).", "r²SCAN+SOC single point with band energies (74 atoms, 18 k-points, with a search for the band edges over many further k-points): 2.0 min on 16 vCPUs (AMD EPYC).", "Together these used 86 vCPU-minutes.", "Of these, the runs added for a study of the band edges with spin–orbit coupling (methods run: r²SCAN, r²SCAN+SOC) used 66 vCPU-minutes.", "A calculation may also rest on runs that weren't added for it."]}}